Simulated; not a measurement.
{"step": "Ru(C2H5)* → Ru(CH3CH)* + H*", "face": "Ru(0001)", "about": "Part of a network of reactions for the thermal atomic layer deposition of Ru on itself. The slab was cut from the crystal at rev-vdW-DF2's lattice (a = 2.711, c = 4.276 Å), and is 6.4 Å thick, with its lowest 50% of atoms held. In rev-vdW-DF2's tests of this slab with Cl, CO and an adatom, a finer k-mesh than the energies' moved an energy of adsorption by up to 0.01 eV (0.5%), a wider cell (where the site was the same) by 0.01 eV (0.6%), and more held layers by 0.07 eV (3.3%), where the percentages are of those energies' mean size.", "method": "Plane-wave PAW DFT in our DFT code. rev-vdW-DF2 made the structures and vibrations, from starts that learned potentials proposed, and r²SCAN+rVV10, optB88-vdW and RPBE are single points on those structures. optB88-vdW is close kin to rev-vdW-DF2, so their agreement shows little, and RPBE has no dispersion, so it binds large fragments too weakly. A star marks what is adsorbed. Each fragment is alone in its cell on a clean face, where a film that grows is crowded and rough. Energies are electronic, with no zero-point energy unless they say so. The slab is Ru64, with its lowest 32 atoms held, in a cell of 1.02 nm² by 25 Å, with a dipole correction. Its k-mesh is 2×2 shifted for structures and 3×3 shifted for energies, which are extrapolated from a Gaussian smearing of 0.2 eV. Each energy had a search for lower electronic states. rev-vdW-DF2's also tested for a magnet, and the other methods have spin only where it found one. Wavenumbers are with the slab held still, so by the reduced mass the stretch of a bond to one of its atoms is too low, by up to about half where that atom is much the lighter. Reactants and products are each at their lowest found, and apart, from runs that aren't among those timed here. Atoms count as bonded within 1.22 times the sum of their covalent radii plus 0.1 Å, and hollows of different stacking aren't told apart.", "search": "The learned potential PET-MAD began 18 scans and 40 guesses with the bonds half made, and refined the lowest, which it also tried at 24 other places. DFT tried 2 of the lowest paths, and a lower one may exist. Moves between sites and conformers are taken to be faster than the step. One calculator jumped between all these structures, which is the likely cause of any warning on its trajectory's energy.", "known_errors": ["Against 15 barriers of small molecules on Ru, Rh, Ir and NiAl, derived from measurements (three are those of functionals that match molecular beams, one of them RPBE), the mean absolute error was 0.41 eV (46% of the mean size) in rev-vdW-DF2, 0.50 (55%) in r²SCAN+rVV10, 0.35 (39%) in optB88-vdW and 0.16 (18%) in RPBE. On average rev-vdW-DF2 put the 7 from the gas 0.56 eV (77%) too low, the 5 splittings on the surface 0.29 eV (31%) too low and the 3 recombinations 0.28 eV (22%) too high. In rev-vdW-DF2, 29 differences between them of over 0.2 eV (0.87 on average) were 58% off, and 86% had the right sign. So rev-vdW-DF2 missed our pass mark (0.2 eV and 25%, with differences under 50% off and 85% right in sign). RPBE met it. Trends between faces are barely tested. No measured case had a halogen, a precursor or a large ligand, or was on Mo or a silicide.", "In all 26 whole reactions that were checked against tabulated enthalpies (of metal halides, carbonyls and RuO₄), all four methods put the way from the gaseous precursor to the film too far uphill, by a mean 1.6 to 1.9 eV a molecule (47% to 57% of the mean size). Their spread doesn't show this error, and how it's shared among the steps is unknown.", "A random 162 steps were searched again on PET-MAD alone, about three times as hard and from another seed. In rev-vdW-DF2 its top was over 0.1 eV lower (about 14% of a typical barrier) in 24, and that much higher in 11. Only 10 of the lower ones were converged saddles that lead to the products, and those were at most 0.5 eV lower.", "As a test of the program alone, VASP made r²SCAN+rVV10 single points on the same structures for 1099 steps of smaller fragments without spin. Its barriers differed from our DFT code's by a mean 0.004 eV (0.6% of their mean size), and by at most 0.03."], "outcome": "The top is a saddle that was converged on DFT's forces, with a negative curvature along its mode. DFT relaxations from its two sides gave the structures before and after it. Those could stop at 0.05 eV/Å, so either may be a shelf and no true minimum.", "top_above_the_reactants_eV": {"rev-vdW-DF2": 0.42, "r²SCAN+rVV10": 0.4, "optB88-vdW": 0.49, "RPBE": 0.71, "range": "0.31 eV, 61% of their mean size (0.09 eV without RPBE)"}, "reaction_energy_eV": {"rev-vdW-DF2": -0.18, "r²SCAN+rVV10": -0.25, "optB88-vdW": -0.13, "RPBE": 0.15, "range": "0.40 eV, 225% of their mean size (0.12 eV without RPBE)", "signs": "differ, but only by RPBE's"}, "rates": {"about": "By transition-state theory, at kT/h over the highest in free energy of the top and the two sides, with no tunnelling, diffusion or count of equivalent paths. Where two fragments meet, a constant is per site, and is to be multiplied by both coverages. The adsorbate's atoms vibrate harmonically on a rigid slab, with imaginary modes and those under 50 cm⁻¹ raised to that, which understates the entropy of what is loosely bound.", "°C": [200, 300, 400], "forward": {"rev-vdW-DF2_zero_point_change_to_the_top_eV": -0.13, "rev-vdW-DF2_prefactor_over_the_top_at_300_°C_per_s": "2.3e+12", "log10_rate_constant_per_s": {"rev-vdW-DF2": [9.3, 9.9, 10.3], "r²SCAN+rVV10": [9.5, 10.0, 10.4], "optB88-vdW": [8.5, 9.2, 9.8], "RPBE": [6.1, 7.3, 8.1], "range": [3.4, 2.7, 2.3], "range_without_RPBE": [1.0, 0.8, 0.6]}}, "backward": {"rev-vdW-DF2_zero_point_change_to_the_top_eV": -0.02, "rev-vdW-DF2_prefactor_over_the_top_at_300_°C_per_s": "1.2e+13", "log10_rate_constant_per_s": {"rev-vdW-DF2": [6.8, 7.9, 8.7], "r²SCAN+rVV10": [6.2, 7.4, 8.3], "optB88-vdW": [6.6, 7.8, 8.6], "RPBE": [7.1, 8.2, 9.0], "range": [0.9, 0.8, 0.7], "range_without_RPBE": [0.6, 0.5, 0.4]}}}, "in_rev-vdW-DF2": {"apart": {"Ru(C2H5)*": "Ru to 3 Ru", "Ru(CH3CH)*": "Ru to 3 Ru; C to 1 Ru", "H*": "H to 3 Ru"}, "along_the_path": {"before": {"eV_against_the_top_on_the_structures_mesh": -0.41, "parting_C2–H3_Å": 1.09, "bonded": "Ru to 3 Ru"}, "top": {"eV_against_the_top_on_the_structures_mesh": 0.0, "parting_C2–H3_Å": 1.52, "bonded": "Ru to 3 Ru; C to 1 Ru; H to 1 Ru"}, "after": {"eV_against_the_top_on_the_structures_mesh": -0.26, "parting_C2–H3_Å": 2.21, "bonded": "Ru to 3 Ru; C to 1 Ru; H to 3 Ru"}}, "at_the_top": {"bonds_to_the_slab_Å": {"Ru1–Ru(s)": [2.36, 2.36, 2.58], "C2–Ru(s)": [2.18], "H3–Ru(s)": [1.74]}, "own_bonds_Å": {"Ru1–C2": 2.03, "C2–H4": 1.11, "C2–C5": 1.52, "C5–H6": 1.1, "C5–H7": 1.1, "C5–H8": 1.1}, "bader_charge_e": -0.14, "bader_charges_e": {"Ru1": 0.16, "C2": -0.31, "H3": -0.06, "H4": 0.03, "C5": 0.01, "H6": 0.01, "H7": 0.0, "H8": 0.02}, "work_function_eV": {"clean": 5.3, "with_it": 4.52}, "d_band_centre_of_the_bonded_atoms_when_clean_eV": -1.46, "largest_move_of_a_slab_atom_Å": 0.16, "wavenumbers_cm-1": "853i 64 103 125 148 168 201 254 364 489 534 881 939 991 1015 1202 1343 1401 1409 1546 2888 2904 2947 2957", "structure_Å": "Ru1 0.00 0.00 1.82; C2 0.01 1.97 2.32; H3 -0.08 3.17 1.38; H4 -0.95 2.21 2.80; C5 1.20 2.37 3.18; H6 1.16 1.83 4.15; H7 2.16 2.15 2.71; H8 1.18 3.45 3.42; Ru(s) -1.49 -0.53 0.06; Ru(s) 1.48 -0.53 0.06; Ru(s) 0.01 1.96 0.13"}}, "run_times": ["a search for a fragment's poses with the learned potential PET-MAD (72 atoms): 236 s on 16 vCPUs (AMD EPYC).", "a search for a step's saddles with the learned potential PET-MAD (72 atoms): 851 s on 16 vCPUs (AMD EPYC).", "rev-vdW-DF2 search for a saddle and its ends in our DFT code, with the learned potential PET-MAD choosing the steps (72 atoms): 619 s on 16 vCPUs (AMD EPYC).", "rev-vdW-DF2 relaxation of a slab in our DFT code (64 atoms): 29 s on 16 vCPUs (AMD EPYC).", "rev-vdW-DF2 single point on a slab in our DFT code, with a search for lower electronic states, 3 runs (64 to 72 atoms): 18 to 319 s each on 16 vCPUs (AMD EPYC).", "r²SCAN+rVV10 single point on a slab in our DFT code, with a search for lower electronic states, 2 runs (64 to 72 atoms): 115 to 128 s each on 16 vCPUs (AMD EPYC).", "optB88-vdW single point on a slab in our DFT code, with a search for lower electronic states, 2 runs (64 to 72 atoms): 35 to 53 s each on 16 vCPUs (AMD EPYC).", "RPBE single point on a slab in our DFT code, with a search for lower electronic states, 2 runs (64 to 72 atoms): 31 to 34 s each on 16 vCPUs (AMD EPYC).", "rev-vdW-DF2 force constants of an adsorbate by finite differences in our DFT code, 2 runs (72 atoms): 261 to 296 s each on 16 vCPUs (AMD EPYC)."]}